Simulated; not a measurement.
{"formula": "RbCoRhCl6", "space_group": "C2", "property": "Bader charges", "method": {"name": "r²SCAN+U+rVV10 (U = 2.3 eV on Co), with Bader's analysis of the density", "program": "our DFT code", "known_error": "In our tests on over 100 crystals, our DFT code's and VASP's mean charges of an element differed by 0.01 e in the median, and by about 0.3 e at most, in perchlorates, where our DFT code's match a calculation with all the electrons."}, "notes": ["A Bader charge is not an oxidation state: in a salt it's usually smaller, and in an alloy it also counts how the atoms share the space.", "Our own script averages the atoms' charges, and gives any maximum of the density on a bond between two like atoms of a non-metal or metalloid to those atoms.", "The remaining notes are on the crystal's structure and ground state.", "The crystal's structure is within 0.1 Å of space group P312.", "In our tests on five chlorides and bromides, the gap in r²SCAN with a U was up to 1.5 eV too narrow.", "r²SCAN+U+rVV10 can choose the wrong magnetic order, or give one to a crystal that really has none.", "With a U, an order of the d orbitals can distort a crystal far more than it really does."], "caution": "The crystal's structure or ground state is in some doubt; see the notes after the results.", "values": {"mean_charges_e": {"Rb": 0.89, "Co": 1.27, "Rh": 1.04, "Cl": -0.53}, "mean_basin_volumes_Å3": {"Rb": 28.3, "Co": 10.5, "Rh": 13.2, "Cl": 28.4}}, "structure": {"cell": {"a": 6.155, "b": 10.726, "c": 7.357, "beta": 90.02}, "sites": [["Rb", "2a", 0, 0, 0], ["Co", "2b", 0, 0.6672, 0.5], ["Rh", "2b", 0, 0.3341, 0.5], ["Cl", "4c", 0.1348, 0.4947, 0.6847], ["Cl", "4c", 0.1705, 0.184, 0.6838], ["Cl", "4c", 0.1877, 0.8233, 0.6823]], "relaxed_in": "r²SCAN+U+rVV10 (U = 2.3 eV on Co)", "starting_structure": "a calculated one from the Alexandria database"}, "ground_state": {"method": "r²SCAN+U+rVV10", "program": "our DFT code", "energy_above_hull_meV_per_atom": 37, "magnetic_order": "ferromagnetic", "kind_of_order_is_decided_in_this_method": false}, "notes_on_the_results": {"notes": ["The basins leave out 8% of the cell, where the density is under 0.001 electrons per bohr³.", "The remaining notes are on the crystal's structure and ground state.", "The crystal's relaxation began in space group P312 with 9 atoms in the primitive cell, and didn't keep that symmetry.", "The magnetic order is undecided, since the lowest states are too close to rank with confidence."]}, "run_times": {"this_property": ["Our DFT code, r²SCAN+U+rVV10 single point with Bader charges (9 atoms, 180 k-points, spin-polarised): 22 s on 16 vCPUs (AMD EPYC)."]}}